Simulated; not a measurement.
{"formula": "Li4SrSb2", "space_group": "R-3m", "property": "spin–orbit splittings at the band edges", "method": {"name": "r²SCAN with spin–orbit coupling", "program": "dft", "known_error": "In our tests on 11 semiconductors with no atom heavier than tellurium, r²SCAN's split-off energies were typically 5% under the measured ones (in Carrier and Wei, arXiv:cond-mat/0403409), while its gaps are usually too narrow, and its spin splittings have had only one test against measurement (Sakano et al., arXiv:1205.3005)."}, "notes": ["The bands, and so the gap, were made self-consistent with spin–orbit coupling, with no atom moved.", "The crystal has an inversion, which with time reversal keeps every level twofold, so no band's spins are split.", "Coordinates of k are in the reciprocal axes of the conventional cell.", "The remaining notes are on the crystal's structure and ground state.", "With spin–orbit coupling a gap in r²SCAN is usually too narrow, so it needn't be nearer the real one than the gap without."], "caution": "The crystal's structure or ground state is in some doubt; see the notes after the results.", "structure": {"cell": {"a": 4.714, "c": 25.383}, "sites": [["Li", "6c", 0, 0, 0.1364], ["Li", "6c", 0, 0, 0.4284], ["Sr", "3a", 0, 0, 0], ["Sb", "6c", 0, 0, 0.2479]], "relaxed_in": "r²SCAN", "starting_structure": "a calculated one, made by putting other elements into a structure from the Materials Project or the Crystallography Open Database and relaxing it with the learned potential PET-OMat"}, "values": {"r²SCAN_gap_without_the_coupling_eV": 1.05, "r²SCAN_gap_with_the_coupling_eV": 0.86, "valence_top_at": "Γ", "conduction_bottom_at": "zone-boundary point k = (0, 0.5, 1)", "valence_spin_splitting_meV": 0, "valence_spin_splitting_coefficient_α_eV_Å": 0, "conduction_spin_splitting_meV": 0, "conduction_spin_splitting_coefficient_α_eV_Å": 0}, "ground_state": {"method": "r²SCAN", "program": "dft", "energy_above_hull_meV_per_atom": 0, "magnetic_order": "none"}, "notes_on_the_results": {"notes": ["Without the coupling, the valence edge at Γ has three levels within 258 meV. With it, the second pair of levels there lies 155 meV lower than the first, and the third 699 meV lower. The closest fit to one threefold level has a split-off energy of 579 meV. That doesn't count as a value, since without the coupling another level lies 578 meV lower, and the coupling here may be strong enough to mingle the two.", "Without the coupling, the conduction edge isn't a threefold level that lies clear of the other bands, so it gets no split-off energy.", "The remaining notes are on the crystal's structure and ground state.", "Without spin–orbit coupling, a narrow gap in r²SCAN of a compound of Sb, Te, Hg or Tl can be too wide as well as too narrow."]}, "run_times": {"this_property": ["r²SCAN+SOC single point with band energies (7 atoms, 64 k-points, with a search for the band edges over many further k-points): 6 s on 16 vCPUs (Intel Xeon)."]}}